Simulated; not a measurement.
{"formula": "Ga2Ge2O7", "space_group": "P2_1/c", "property": "infrared spectrum", "method": {"name": "r²SCAN, from the harmonic vibrations at Γ and the Born charges", "program": "dft", "known_error": "In our tests of r²SCAN on 200 measured infrared and Raman lines of 41 crystals, half of the frequencies were within 1.6% and nine in ten within 7%, soft ones worst, but no intensity was compared with a measurement."}, "notes": ["By symmetry, the optical modes are 15Ag + 15Bg, seen in Raman spectra alone; and 17Au + 16Bu, seen in infrared spectra alone.", "Only a few kinds of bond are examined in naming a mode's motion, so it may also stretch others.", "The lines are at their harmonic, transverse frequencies. Stability away from Γ wasn't calculated. Intensities are areas, averaged over directions and for a mole of the formula as it's written. A relative one has the largest as 100, and is null where symmetry forbids the line. Brackets give the direction of the field that is absorbed. Only the main shares of the kinetic energy are given.", "The remaining notes are on the crystal's structure and ground state.", "The gap in r²SCAN is typically 20 to 30% too narrow, by our tests."], "caution": "Some of these results are doubtful; see the notes after them.", "values": {"infrared_active_lines": 33, "strongest_line_cm-1": 677, "its_intensity_km_per_mol": 1342, "total_intensity_km_per_mol": 7110, "highest_polar_longitudinal_frequency_cm-1": 1079, "lines": [{"frequency_cm-1": 62, "symmetry": "Bu (⊥ b)", "relative_intensity": 1, "raman_active": false, "kinetic_energy": "O 90%"}, {"frequency_cm-1": 67, "symmetry": "Au (∥ b)", "relative_intensity": 4, "raman_active": false, "kinetic_energy": "O 86%"}, {"frequency_cm-1": 81, "symmetry": "Ag", "relative_intensity": null, "raman_active": true, "kinetic_energy": "Ga 48%, Ge 33%, O 19%"}, {"frequency_cm-1": 94, "symmetry": "Au (∥ b)", "relative_intensity": 0, "raman_active": false, "kinetic_energy": "Ge 50%, O 41%"}, {"frequency_cm-1": 97, "symmetry": "Ag", "relative_intensity": null, "raman_active": true, "kinetic_energy": "Ga 74%, O 21%"}, {"frequency_cm-1": 111, "symmetry": "Bu (⊥ b)", "relative_intensity": 4, "raman_active": false, "kinetic_energy": "O 60%, Ga 24%, Ge 17%"}, {"frequency_cm-1": 132, "symmetry": "Au (∥ b)", "relative_intensity": 1, "raman_active": false, "kinetic_energy": "O 62%, Ga 33%"}, {"frequency_cm-1": 135, "symmetry": "Bg", "relative_intensity": null, "raman_active": true, "kinetic_energy": "O 68%, Ge 29%"}, {"frequency_cm-1": 139, "symmetry": "Ag", "relative_intensity": null, "raman_active": true, "kinetic_energy": "O 55%, Ge 35%"}, {"frequency_cm-1": 150, "symmetry": "Bg", "relative_intensity": null, "raman_active": true, "kinetic_energy": "Ga 87%"}, {"frequency_cm-1": 161, "symmetry": "Au (∥ b)", "relative_intensity": 2, "raman_active": false, "kinetic_energy": "O 84%"}, {"frequency_cm-1": 165, "symmetry": "Bu (⊥ b)", "relative_intensity": 3, "raman_active": false, "kinetic_energy": "Ge 50%, O 46%"}, {"frequency_cm-1": 169, "symmetry": "Ag", "relative_intensity": null, "raman_active": true, "kinetic_energy": "Ga 49%, O 35%, Ge 16%"}, {"frequency_cm-1": 181, "symmetry": "Bu (⊥ b)", "relative_intensity": 30, "raman_active": false, "kinetic_energy": "O 59%, Ga 33%"}, {"frequency_cm-1": 188, "symmetry": "Au (∥ b)", "relative_intensity": 0, "raman_active": false, "kinetic_energy": "Ga 54%, O 31%, Ge 16%"}, {"frequency_cm-1": 193, "symmetry": "Bg", "relative_intensity": null, "raman_active": true, "kinetic_energy": "Ga 72%, O 26%"}, {"frequency_cm-1": 205, "symmetry": "Au (∥ b)", "relative_intensity": 0, "raman_active": false, "kinetic_energy": "Ge 52%, Ga 36%"}, {"frequency_cm-1": 205, "symmetry": "Bu (⊥ b)", "relative_intensity": 4, "raman_active": false, "kinetic_energy": "O 46%, Ga 38%, Ge 16%"}, {"frequency_cm-1": 210, "symmetry": "Bg", "relative_intensity": null, "raman_active": true, "kinetic_energy": "Ge 48%, Ga 39%"}, {"frequency_cm-1": 244, "symmetry": "Bu (⊥ b)", "relative_intensity": 2, "raman_active": false, "kinetic_energy": "O 45%, Ga 40%, Ge 15%"}, {"frequency_cm-1": 258, "symmetry": "Bg", "relative_intensity": null, "raman_active": true, "kinetic_energy": "Ge 43%, O 39%, Ga 18%"}, {"frequency_cm-1": 265, "symmetry": "Bu (⊥ b)", "relative_intensity": 26, "raman_active": false, "kinetic_energy": "O 78%, Ge 18%"}, {"frequency_cm-1": 267, "symmetry": "Ag", "relative_intensity": null, "raman_active": true, "kinetic_energy": "O 50%, Ge 25%, Ga 25%"}, {"frequency_cm-1": 284, "symmetry": "Au (∥ b)", "relative_intensity": 14, "raman_active": false, "kinetic_energy": "O 73%, Ge 22%"}, {"frequency_cm-1": 295, "symmetry": "Au (∥ b)", "relative_intensity": 0, "raman_active": false, "kinetic_energy": "O 40%, Ga 31%, Ge 29%"}, {"frequency_cm-1": 297, "symmetry": "Ag", "relative_intensity": null, "raman_active": true, "kinetic_energy": "O 76%, Ge 18%"}, {"frequency_cm-1": 308, "symmetry": "Ag", "relative_intensity": null, "raman_active": true, "kinetic_energy": "O 45%, Ga 28%, Ge 27%"}, {"frequency_cm-1": 313, "symmetry": "Bg", "relative_intensity": null, "raman_active": true, "kinetic_energy": "O 69%, Ge 27%"}, {"frequency_cm-1": 325, "symmetry": "Au (∥ b)", "relative_intensity": 6, "raman_active": false, "kinetic_energy": "Ga 42%, O 36%, Ge 23%"}, {"frequency_cm-1": 329, "symmetry": "Bu (⊥ b)", "relative_intensity": 13, "raman_active": false, "kinetic_energy": "Ga 43%, O 36%, Ge 21%"}, {"frequency_cm-1": 330, "symmetry": "Bg", "relative_intensity": null, "raman_active": true, "kinetic_energy": "O 56%, Ga 28%, Ge 15%"}, {"frequency_cm-1": 350, "symmetry": "Ag", "relative_intensity": null, "raman_active": true, "kinetic_energy": "O 55%, Ge 31%"}, {"frequency_cm-1": 350, "symmetry": "Bg", "relative_intensity": null, "raman_active": true, "kinetic_energy": "O 46%, Ge 36%, Ga 18%"}, {"frequency_cm-1": 351, "symmetry": "Au (∥ b)", "relative_intensity": 4, "raman_active": false, "kinetic_energy": "O 80%, Ga 15%"}, {"frequency_cm-1": 381, "symmetry": "Bu (⊥ b)", "relative_intensity": 2, "raman_active": false, "kinetic_energy": "O 76%, Ge 21%"}, {"frequency_cm-1": 381, "symmetry": "Bg", "relative_intensity": null, "raman_active": true, "kinetic_energy": "O 50%, Ge 48%"}, {"frequency_cm-1": 411, "symmetry": "Ag", "relative_intensity": null, "raman_active": true, "kinetic_energy": "O 53%, Ge 39%"}, {"frequency_cm-1": 434, "symmetry": "Ag", "relative_intensity": null, "raman_active": true, "kinetic_energy": "O 67%, Ge 26%", "motion": "stretches Ga–O"}, {"frequency_cm-1": 437, "symmetry": "Bu (⊥ b)", "relative_intensity": 7, "raman_active": false, "kinetic_energy": "O 92%", "motion": "stretches Ga–O"}, {"frequency_cm-1": 469, "symmetry": "Ag", "relative_intensity": null, "raman_active": true, "kinetic_energy": "O 82%", "motion": "stretches Ga–O"}, {"frequency_cm-1": 469, "symmetry": "Bu (⊥ b)", "relative_intensity": 84, "raman_active": false, "kinetic_energy": "O 81%", "motion": "stretches Ga–O"}, {"frequency_cm-1": 494, "symmetry": "Au (∥ b)", "relative_intensity": 18, "raman_active": false, "kinetic_energy": "O 77%, Ga 15%", "motion": "stretches Ga–O"}, {"frequency_cm-1": 510, "symmetry": "Bg", "relative_intensity": null, "raman_active": true, "kinetic_energy": "O 80%", "motion": "stretches Ga–O"}, {"frequency_cm-1": 520, "symmetry": "Bu (⊥ b)", "relative_intensity": 13, "raman_active": false, "kinetic_energy": "O 73%, Ga 16%"}, {"frequency_cm-1": 538, "symmetry": "Ag", "relative_intensity": null, "raman_active": true, "kinetic_energy": "O 72%, Ga 15%", "motion": "stretches Ga–O"}, {"frequency_cm-1": 554, "symmetry": "Au (∥ b)", "relative_intensity": 11, "raman_active": false, "kinetic_energy": "O 87%", "motion": "stretches Ga–O"}, {"frequency_cm-1": 566, "symmetry": "Bg", "relative_intensity": null, "raman_active": true, "kinetic_energy": "O 87%", "motion": "stretches Ga–O"}, {"frequency_cm-1": 572, "symmetry": "Au (∥ b)", "relative_intensity": 19, "raman_active": false, "kinetic_energy": "O 95%", "motion": "stretches Ga–O"}, {"frequency_cm-1": 598, "symmetry": "Bg", "relative_intensity": null, "raman_active": true, "kinetic_energy": "O 92%", "motion": "stretches Ga–O"}, {"frequency_cm-1": 677, "symmetry": "Bu (⊥ b)", "relative_intensity": 100, "raman_active": false, "kinetic_energy": "O 86%", "motion": "stretches Ge–O"}, {"frequency_cm-1": 679, "symmetry": "Ag", "relative_intensity": null, "raman_active": true, "kinetic_energy": "O 86%", "motion": "stretches Ge–O"}, {"frequency_cm-1": 716, "symmetry": "Au (∥ b)", "relative_intensity": 49, "raman_active": false, "kinetic_energy": "O 91%", "motion": "stretches Ge–O"}, {"frequency_cm-1": 773, "symmetry": "Bg", "relative_intensity": null, "raman_active": true, "kinetic_energy": "O 86%", "motion": "stretches Ge–O"}, {"frequency_cm-1": 805, "symmetry": "Au (∥ b)", "relative_intensity": 0, "raman_active": false, "kinetic_energy": "O 93%", "motion": "stretches Ge–O"}, {"frequency_cm-1": 812, "symmetry": "Bg", "relative_intensity": null, "raman_active": true, "kinetic_energy": "O 91%", "motion": "stretches Ge–O"}, {"frequency_cm-1": 829, "symmetry": "Bu (⊥ b)", "relative_intensity": 6, "raman_active": false, "kinetic_energy": "O 96%", "motion": "stretches Ge–O and Ga–O"}, {"frequency_cm-1": 830, "symmetry": "Ag", "relative_intensity": null, "raman_active": true, "kinetic_energy": "O 90%", "motion": "stretches Ge–O"}, {"frequency_cm-1": 860, "symmetry": "Au (∥ b)", "relative_intensity": 32, "raman_active": false, "kinetic_energy": "O 90%", "motion": "stretches Ge–O and Ga–O"}, {"frequency_cm-1": 872, "symmetry": "Bg", "relative_intensity": null, "raman_active": true, "kinetic_energy": "O 91%", "motion": "stretches Ge–O"}, {"frequency_cm-1": 874, "symmetry": "Ag", "relative_intensity": null, "raman_active": true, "kinetic_energy": "O 94%", "motion": "stretches Ge–O and Ga–O"}, {"frequency_cm-1": 903, "symmetry": "Bu (⊥ b)", "relative_intensity": 30, "raman_active": false, "kinetic_energy": "O 86%", "motion": "stretches Ge–O"}, {"frequency_cm-1": 1029, "symmetry": "Au (∥ b)", "relative_intensity": 20, "raman_active": false, "kinetic_energy": "O 94%", "motion": "stretches Ge–O"}, {"frequency_cm-1": 1051, "symmetry": "Bu (⊥ b)", "relative_intensity": 25, "raman_active": false, "kinetic_energy": "O 93%", "motion": "stretches Ge–O"}]}, "structure": {"cell": {"a": 4.984, "b": 9.688, "c": 5.583, "beta": 103.08}, "sites": [["Ga", "4e", 0.3407, 0.1859, 0.6564], ["Ge", "4e", 0.1577, 0.6033, 0.323], ["O", "2a", 0, 0, 0], ["O", "4e", 0.1005, 0.2186, 0.3253], ["O", "4e", 0.3073, 0.5012, 0.1384], ["O", "4e", 0.42, 0.7096, 0.5006]], "relaxed_in": "r²SCAN", "starting_structure": "a calculated one from the Alexandria database"}, "ground_state": {"method": "r²SCAN", "program": "dft", "energy_above_hull_meV_per_atom": 56, "magnetic_order": "none"}, "notes_on_the_results": {"notes": ["The second strongest line, at 469 cm⁻¹, is 84% as strong as the strongest, so a small error could make them change places.", "The Born charges, as means over directions and each element's atoms, are 3.14 for Ga, 3.53 for Ge and −1.91 for O. A line's dipole needn't follow from the mean Born charges, since their principal values run from −3.46 to −1.08 for O.", "The remaining notes are on the crystal's structure and ground state.", "Another structure of this formula, one built by analogy in space group C2/c, lies 20 meV per atom below the crystal."]}, "run_times": {"this_property": ["r²SCAN DFPT Γ-point phonons, permittivity and Born charges with their ground state (22 atoms, 40 k-points, further k-points of its own for the field's response): 81 s on 16 vCPUs (AMD EPYC)."]}}